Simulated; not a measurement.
{"formula": "Ca5Si2O8(CO3)", "space_group": "P2_1/c", "property": "band gap under pressure", "method": {"name": "r²SCAN, from cells of slightly less and more volume with the shape and atoms relaxed, at 0 K", "program": "dft", "known_error": "In our tests of r²SCAN on nine mostly stiff crystals without moments, the gap's dE/d ln V was on average 1.0 eV from the measured one and its dE/dP 7 meV per GPa, though a soft crystal's error per GPa can be many times that."}, "notes": ["The remaining notes are on the crystal's structure and ground state.", "The gap in r²SCAN is typically 20 to 30% too narrow, by our tests."], "values": {"gap_slope_with_pressure_meV_per_GPa": 64.4, "gap_slope_with_log_volume_eV": -5.37, "least_direct_gap_slope_with_log_volume_eV": -5.79, "hydrostatic_bulk_modulus_GPa": 83.5}, "structure": {"cell": {"a": 14.145, "b": 6.687, "c": 10.456, "beta": 101.35}, "sites": [["Ca", "4e", 0.0445, 0.0608, 0.2602], ["Ca", "4e", 0.111, 0.7418, 0.0323], ["Ca", "4e", 0.3262, 0.0082, 0.1333], ["Ca", "4e", 0.3308, 0.0086, 0.5458], ["Ca", "4e", 0.4264, 0.6599, 0.3595], ["Si", "4e", 0.1044, 0.2497, 0.0266], ["Si", "4e", 0.4434, 0.223, 0.3666], ["C", "4e", 0.2196, 0.6994, 0.3114], ["O", "4e", 0.0305, 0.1617, 0.8991], ["O", "4e", 0.0337, 0.1523, 0.6162], ["O", "4e", 0.1288, 0.7181, 0.2924], ["O", "4e", 0.1653, 0.0686, 0.1095], ["O", "4e", 0.17, 0.0766, 0.4769], ["O", "4e", 0.2638, 0.6974, 0.2141], ["O", "4e", 0.2703, 0.688, 0.4289], ["O", "4e", 0.3887, 0.1667, 0.7349], ["O", "4e", 0.4031, 0.505, 0.8607], ["O", "4e", 0.418, 0.1641, 0.9948], ["O", "4e", 0.4406, 0.7415, 0.1265]], "relaxed_in": "r²SCAN", "starting_structure": "a measured one from the Crystallography Open Database"}, "ground_state": {"method": "r²SCAN", "program": "dft", "energy_above_hull_meV_per_atom": 0, "band_gap_eV": 5.33, "magnetic_order": "none"}, "notes_on_the_results": {"notes": ["With 2% less and more volume (steps of 0.02 in ln V), and the shape and atoms relaxed, the pressure changes by +1.76 and −1.58 GPa, which is a bulk modulus of 83.5 GPa. Each 1% of volume changes a by 0.29%, b by 0.43% and c by 0.29%, and the angles too.", "The r²SCAN gap changes by +105 meV when squeezed and by −110 meV when stretched, so dE/d ln V is −5.37 eV and dE/dP is 64.4 meV per GPa.", "The least direct gap changes by +115 meV when squeezed and by −117 meV when stretched, so its dE/d ln V is −5.79 eV and its dE/dP is 69.3 meV per GPa."]}, "run_times": {"this_property": ["r²SCAN relaxation in a fixed cell, 7 runs (76 atoms, 50 k-points): from 50 s (4 steps) to 2.2 min (6 steps) on 16 vCPUs, summing to 10 min.", "r²SCAN single point with band energies, 3 runs (76 atoms, 12 k-points): from 40 s (bands at 41 k-points) to 92 s (bands at 40 k-points) on 16 vCPUs, summing to 2.9 min.", "Together these used 3.6 vCPU-hours."]}}